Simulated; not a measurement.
{"formula": "BaCuScS3", "space_group": "Cmcm", "property": "large polarons", "method": {"name": "r²SCAN, by Fröhlich's model and Feynman's solution of it, from the band masses, the Born charges and the vibrations at Γ", "program": "dft", "known_error": "In our tests on six simple semiconductors and halides, the electrons' coupling lay within 20% of the value that follows from measurements in five (listed by Devreese, arXiv:cond-mat/0004497) and was half of it in CuCl (whose measured phonon we took from memory), and holes, edges of d or f bands and compounds of Pb, Bi or Po weren't tested."}, "notes": ["Masses are in electron masses, at the polar phonons' energy from each band edge, and α is the Fröhlich coupling. The model leaves out short-range forces, which can trap a carrier whatever its α.", "Here k is in the reciprocal vectors of the cell that is given.", "The remaining notes are on the crystal's structure and ground state.", "r²SCAN puts Cu's and Ag's filled d levels too high, so such a compound's gap is typically 0.6 to 1.1 eV too narrow, and can close."], "caution": "Some of these results are doubtful; see the notes after them.", "structure": {"cell": {"a": 3.894, "b": 13.443, "c": 9.805}, "sites": [["Ba", "4c", 0, 0.256, 0.25], ["Cu", "4c", 0, 0.5329, 0.25], ["Sc", "4a", 0, 0, 0], ["S", "4c", 0, 0.9375, 0.25], ["S", "8f", 0, 0.3732, 0.5544]], "relaxed_in": "r²SCAN", "starting_structure": "a calculated one from the Materials Project"}, "values": {"electron_frohlich_coupling": 1.55, "electron_polaron_binding_meV": 55, "electron_polaron_mass_m_e": 0.98, "hole_frohlich_coupling": 1.6, "hole_polaron_binding_meV": 57, "hole_polaron_mass_m_e": 1.0, "mean_longitudinal_polar_phonon_meV": 35}, "ground_state": {"method": "r²SCAN", "program": "dft", "energy_above_hull_meV_per_atom": 0, "magnetic_order": "none"}, "notes_on_the_results": {"notes": ["ε∞ is 6.88 and ε₀ is 17.5, and 1/ε∞ − 1/ε₀, as a mean over directions, is 0.0879. The longitudinal polar modes that screen most lie between 20 and 42 meV.", "Electrons, at the zone-boundary point k = (0, 1, 0): the conductivity mass is 0.71, and α uses ⟨√m⟩² = 0.77. Summed over the polar modes, α is 1.55, and with a mean phonon of 35 meV the length √(ħ/2mω) is 11.9 Å. The polaron is bound by 54.9 meV, and its mass is 0.98.", "Holes, at Γ: the conductivity mass is 0.70, and α uses ⟨√m⟩² = 0.82. Summed over the polar modes, α is 1.60, and with a mean phonon of 35 meV the length √(ħ/2mω) is 11.6 Å. The polaron is bound by 56.6 meV, and its mass is 1.0. With the band's anisotropy, the coupling is taken to add to the polaron's mass as α = 1.94 would in a round band. By direction and band, the masses run from about 0.33 to 1.9 or more, so one mass stands for them only roughly.", "With so narrow a calculated gap, ε∞ and a light band's mass can be far off, and the polarons' values with them."]}, "run_times": {"this_property": ["r²SCAN DFPT Γ-point phonons, permittivity and Born charges with their ground state (12 atoms, 96 k-points, 96-point k-mesh for the field's response in a reduced basis): 13 min on 16 vCPUs (AMD EPYC).", "r²SCAN single point with band energies, 2 runs (12 atoms, 48 k-points, bands at 56 k-points): 12 to 13 s each on 4 vCPUs (AMD EPYC).", "Together these used 3.4 vCPU-hours."]}}